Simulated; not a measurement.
{"formula": "LiCN", "space_group": "Pnma", "property": "spin–orbit splittings at the band edges", "method": {"name": "r²SCAN with spin–orbit coupling", "program": "dft", "known_error": "In our tests on 11 semiconductors with no atom heavier than tellurium, r²SCAN's split-off energies were typically 5% under the measured ones (in Carrier and Wei, arXiv:cond-mat/0403409), while its gaps are usually too narrow, and its spin splittings have had only one test against measurement (Sakano et al., arXiv:1205.3005)."}, "notes": ["The bands, and so the gap, were made self-consistent with spin–orbit coupling, with no atom moved.", "The crystal has an inversion, which with time reversal keeps every level twofold, so no band's spins are split.", "The remaining notes are on the crystal's structure and ground state.", "The gap in r²SCAN is typically 20 to 30% too narrow, by our tests."], "structure": {"cell": {"a": 8.694, "b": 3.66, "c": 6.582}, "sites": [["Li", "4c", 0.1241, 0.25, 0.024], ["C", "4c", 0.3062, 0.25, 0.2387], ["N", "4c", 0.4052, 0.25, 0.3585]], "relaxed_in": "r²SCAN", "starting_structure": "a measured one from the Crystallography Open Database"}, "values": {"r²SCAN_gap_without_the_coupling_eV": 6.12, "r²SCAN_gap_with_the_coupling_eV": 6.12, "valence_top_at": "Γ", "conduction_bottom_at": "Γ", "valence_spin_splitting_meV": 0, "valence_spin_splitting_coefficient_α_eV_Å": 0, "conduction_spin_splitting_meV": 0, "conduction_spin_splitting_coefficient_α_eV_Å": 0}, "ground_state": {"method": "r²SCAN", "program": "dft", "energy_above_hull_meV_per_atom": 308, "magnetic_order": "none"}, "notes_on_the_results": {"notes": ["Without the coupling, the valence edge at Γ has three levels within 295 meV. With it, the second pair of levels there lies 170 meV lower than the first, and the third 295 meV lower. The closest fit to one threefold level has a split-off energy of under 1 meV. That doesn't count as a value, since unrelated levels can fit so small an energy by chance.", "Without the coupling, the conduction edge isn't a threefold level that lies clear of the other bands, so it gets no split-off energy."]}, "run_times": {"this_property": ["r²SCAN+SOC single point with band energies (12 atoms, 48 k-points, with a search for the band edges over many further k-points): 6 s on 16 vCPUs (AMD EPYC)."]}}